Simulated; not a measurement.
{"material": "amorphous SiO₂/largely crystalline HfO₂ with an oxide layer of Tb", "family": "dipole layers between amorphous silica and largely crystalline hafnia", "design": {"dopant": "Tb", "codopant": null, "share": 50}, "added_cations_1e14_per_cm2": {"Tb": 7.26}, "method": "Learned potentials made this structure. NEP89 quenched the two films, and PET-MAD relaxed them, and then, with every mass set to 25 u, melted the middle of the stack at 5000 K, held it at 3200 K for 4.5 ps, cooled it to 1400 K in 9 ps and then to 100 K, and relaxed it. r²SCAN in our DFT code at 500 eV (PAW, Γ point, dipole correction) then relaxed it for up to 12 steps, towards 0.12 eV/Å. Atoms tagged 0 stayed where the potentials put them, and those tagged 2 moved as one body. The undoped stacks' and crystalline oxides' values were calculated beforehand in our DFT code, with the same PAW files. A threshold shift is the vacuum step of a blank, which is the same stack with a layer of HfO₂, less this stack's. The learned potential is poor for open 4f shells, so it melted Y in place of Tb, and only the DFT relaxation tells the two apart. There Tb is trivalent, with its 4f electrons held in the core, so their levels are left out of the gap.", "check_against_measurements": "This method missed its check: for six elements, differences between mean shifts were 0.32 V off, where 0.25 was allowed and predicting no change gives 0.44. That supports a large change's direction, and not its size. The other quantities are unchecked. No measured shift was compared for Tb.", "limits": "There is no silicon channel, gate metal or fixed charge, and the layer was put at the interface by hand. The potentials have no explicit long-range electrostatics. PET-MAD's energies favour large dipoles more than r²SCAN's do, so it probably exaggerates differences between layers. The slab's free faces can set its gap. The melt's height is fixed by an assumed volume for each oxide, which the added thickness mostly repeats.", "note": "This is one small glass. Its step scatters from glass to glass by 0.6 to 1.2 V, depending on the layer, so only the mean of many is a prediction. A state's shares are as our DFT code divides it among the atoms, and another division would give other shares.", "caution": "Some of these results are doubtful; see the notes after them.", "zero_of_the_shifts": "The blank only adds HfO₂ to HfO₂, which should shift nothing, yet its vacuum step lies 0.26 ± 0.05 V from that of the stack with no layer, for an unknown cause. So the zero of these shifts is unsure by about that much, and those from the blank were mostly more negative than the measured ones.", "threshold_shift_of_all_cells_V": {"mean": -0.387, "standard_error": 0.08, "cells": 128, "mean_from_the_stack_with_no_layer": -0.123}, "r2SCAN": {"vacuum_step_hafnia_less_silica_eV": 1.214, "slab_gap_eV": 3.005, "highest_filled_state_shares": {"Si": 0.0, "O": 0.95, "Hf": 0.05, "Tb": 0.0}, "lowest_empty_state_shares": {"Si": 0.29, "O": 0.7, "Hf": 0.01, "Tb": 0.01}, "threshold_shift_V": -2.618, "largest_force_left_eV_per_angstrom": 0.093, "dopants": {"Tb": {"effective_coordination_number": 5.47, "oxygen_bond_angstrom": 2.304, "share_of_its_oxygens_on_Si": 0.16, "share_of_its_oxygens_on_Hf": 0.81}}, "Si_O_Si_bridges": 46, "oxygens_on_one_Si": 4, "O_O_bonds": 0}, "structure_from_the_learned_potentials": {"cell_angstrom": [10.5, 10.5, 29.0], "elements": "Si O Si O O Si Si O Si O O O O Si O Si O O O O Si O Si O O Si Si Si O O O O Si O O Si O O O Si O O O Si O Si O O O O O O O Si Si O O O O O O O Si Si Si O Si O O Si O O O Hf O O O Hf Hf O Hf O O O O O O O O O O Hf O O O Hf O O O Hf O O O O O Hf O O O Hf O Hf O Hf Hf O Hf O O O O O Hf Hf O Hf Hf O O O Hf O Hf Hf O O Hf O O O Hf O Hf Hf Tb O Tb O O O O O Tb O Tb O Tb Tb Tb O Tb O O O", "tags": "00001100011011111111101000011110101011010100110101001100111000000000110012211121221212212221111111212211222122122122121112221111221221122122211111111111111111111111", "positions_angstrom": [[4.75, 7.036, 8.565], [2.42, 5.132, 5.819], [0.911, 1.338, 6.084], [9.968, 1.146, 5.315], [8.582, 0.686, 12.195], [7.407, 5.717, 9.229], [4.015, 5.354, 6.197], [6.361, 6.863, 8.775], [9.177, 10.267, 5.748], [10.46, 8.067, 9.988], [4.231, 10.097, 15.659], [8.077, 5.046, 7.917], [0.11, 4.426, 13.096], [4.963, 0.728, 10.947], [6.709, 4.643, 10.228], [0.22, 8.205, 11.618], [3.298, 4.454, 10.027], [1.436, 7.358, 12.218], [4.423, 0.236, 9.203], [2.142, 8.987, 9.158], [1.849, 4.716, 9.326], [4.184, 5.686, 7.805], [3.579, 9.296, 9.806], [8.884, 2.545, 8.03], [4.571, 6.675, 5.408], [6.017, 2.934, 6.172], [1.333, 4.062, 6.412], [7.356, 10.111, 12.38], [0.238, 2.367, 15.26], [7.363, 8.903, 11.25], [3.827, 9.96, 11.295], [9.097, 10.41, 7.388], [0.853, 3.616, 11.948], [2.568, 8.235, 5.428], [4.231, 2.157, 11.148], [8.727, 3.839, 7.056], [0.334, 9.846, 11.822], [6.399, 1.196, 10.041], [7.56, 3.459, 5.967], [7.975, 7.393, 11.496], [10.188, 4.301, 6.419], [7.449, 3.884, 12.73], [1.618, 2.688, 5.578], [0.97, 7.788, 8.78], [1.552, 6.278, 8.944], [10.03, 0.684, 11.411], [4.386, 8.223, 7.504], [2.446, 3.649, 12.318], [6.209, 0.022, 7.424], [9.767, 0.775, 9.825], [0.701, 8.116, 7.246], [10.209, 9.089, 5.227], [0.739, 4.152, 10.393], [3.777, 3.686, 11.386], [6.171, 10.5, 5.793], [0.667, 1.459, 7.683], [8.412, 6.574, 10.158], [4.921, 4.568, 12.117], [4.262, 7.793, 9.917], [5.818, 1.536, 5.332], [7.659, 10.104, 5.218], [1.819, 3.884, 7.934], [4.148, 8.184, 5.882], [5.887, 1.155, 8.533], [1.2, 8.951, 5.942], [4.926, 4.071, 5.779], [9.696, 1.158, 8.274], [5.078, 9.391, 5.292], [9.343, 7.668, 12.32], [6.53, 4.824, 11.866], [1.77, 10.483, 5.953], [5.759, 2.565, 7.742], [3.826, 6.692, 18.954], [4.188, 2.567, 23.358], [0.188, 9.571, 21.77], [6.553, 4.3, 20.28], [2.606, 4.68, 14.979], [5.968, 9.6, 19.567], [6.854, 7.817, 22.255], [10.198, 9.68, 15.701], [4.191, 6.066, 23.357], [3.045, 0.818, 23.78], [8.655, 7.546, 16.561], [5.487, 7.816, 23.727], [4.784, 6.0, 16.448], [0.19, 6.069, 21.769], [5.438, 9.57, 21.771], [7.274, 9.415, 13.806], [0.235, 4.317, 23.724], [7.964, 2.567, 21.966], [7.966, 6.068, 21.964], [3.974, 4.231, 16.445], [6.599, 7.744, 20.155], [8.93, 0.965, 17.471], [1.804, 4.349, 20.108], [5.525, 5.847, 19.522], [5.882, 3.719, 15.912], [1.309, 0.932, 20.016], [8.294, 4.318, 23.777], [1.841, 6.142, 19.056], [5.436, 2.569, 21.771], [3.046, 7.818, 23.779], [0.384, 2.617, 18.077], [1.95, 7.959, 17.557], [0.185, 2.566, 21.767], [9.44, 2.566, 23.354], [3.044, 4.318, 23.782], [3.922, 1.62, 19.342], [5.486, 4.316, 23.727], [9.443, 9.567, 23.358], [4.284, 9.517, 18.513], [9.439, 6.066, 23.355], [0.238, 0.819, 23.727], [0.209, 0.949, 16.588], [1.603, 4.318, 22.254], [2.716, 9.568, 21.967], [4.0, 0.699, 17.283], [5.439, 6.067, 21.77], [3.336, 7.572, 14.475], [10.187, 9.104, 18.5], [2.21, 4.692, 17.622], [8.297, 0.82, 23.782], [4.19, 9.568, 23.356], [6.853, 0.818, 22.256], [4.678, 4.094, 18.58], [1.444, 9.552, 19.184], [0.154, 7.906, 16.603], [6.969, 6.076, 18.165], [2.714, 2.568, 21.969], [2.717, 6.067, 21.967], [5.775, 2.588, 19.481], [5.486, 0.819, 23.729], [1.603, 0.817, 22.252], [2.015, 6.27, 13.905], [7.721, 2.968, 18.611], [7.965, 9.568, 21.974], [1.605, 7.818, 22.253], [6.871, 0.841, 20.139], [8.296, 7.815, 23.781], [0.237, 7.819, 23.726], [6.852, 4.318, 22.253], [0.586, 6.518, 15.212], [7.397, 2.583, 16.631], [2.253, 2.76, 18.943], [8.965, 2.846, 13.839], [6.855, 6.437, 12.237], [6.939, 5.985, 16.03], [1.897, 0.178, 17.497], [0.192, 2.074, 11.98], [6.063, 8.096, 15.621], [7.255, 9.236, 18.171], [10.482, 6.263, 18.081], [4.046, 7.923, 16.834], [7.855, 1.393, 15.107], [9.273, 1.844, 19.502], [8.617, 4.122, 15.817], [7.837, 9.651, 16.016], [0.446, 4.368, 16.273], [8.512, 7.478, 18.82], [5.866, 0.321, 12.302], [4.986, 9.026, 13.98], [1.625, 7.832, 20.178], [5.862, 1.434, 17.571], [3.047, 2.425, 16.953]]}, "structure_after_r2SCAN": {"cell_angstrom": [10.5, 10.5, 29.0], "elements": "Si O Si O O Si Si O Si O O O O Si O Si O O O O Si O Si O O Si Si Si O O O O Si O O Si O O O Si O O O Si O Si O O O O O O O Si Si O O O O O O O Si Si Si O Si O O Si O O O Hf O O O Hf Hf O Hf O O O O O O O O O O Hf O O O Hf O O O Hf O O O O O Hf O O O Hf O Hf O Hf Hf O Hf O O O O O Hf Hf O Hf Hf O O O Hf O Hf Hf O O Hf O O O Hf O Hf Hf Tb O Tb O O O O O Tb O Tb O Tb Tb Tb O Tb O O O", "tags": "00001100011011111111101000011110101011010100110101001100111000000000110012211121221212212221111111212211222122122122121112221111221221122122211111111111111111111111", "positions_angstrom": [[4.75, 7.036, 8.565], [2.42, 5.132, 5.819], [0.911, 1.338, 6.084], [9.968, 1.146, 5.315], [8.514, 0.631, 12.184], [7.388, 5.703, 9.226], [4.015, 5.354, 6.197], [6.361, 6.863, 8.775], [9.177, 10.267, 5.748], [10.39, 8.113, 9.904], [3.925, 10.1, 15.503], [8.077, 5.046, 7.917], [0.053, 4.473, 13.032], [4.939, 0.757, 10.927], [6.615, 4.647, 10.175], [0.146, 8.212, 11.542], [3.246, 4.485, 10.023], [1.353, 7.316, 12.049], [4.424, 0.23, 9.183], [2.14, 8.981, 9.147], [1.8, 4.714, 9.329], [4.184, 5.686, 7.805], [3.571, 9.303, 9.802], [8.884, 2.545, 8.03], [4.571, 6.675, 5.408], [6.017, 2.934, 6.172], [1.333, 4.062, 6.412], [7.269, 10.064, 12.356], [0.036, 2.308, 15.105], [7.307, 8.917, 11.154], [3.788, 9.986, 11.272], [9.097, 10.41, 7.388], [0.769, 3.599, 11.923], [2.568, 8.235, 5.428], [4.205, 2.185, 11.079], [8.727, 3.839, 7.056], [0.296, 9.844, 11.783], [6.391, 1.219, 10.03], [7.56, 3.459, 5.967], [7.902, 7.41, 11.455], [10.188, 4.301, 6.419], [7.339, 3.914, 12.642], [1.618, 2.688, 5.578], [0.97, 7.788, 8.78], [1.52, 6.273, 8.933], [9.96, 0.67, 11.409], [4.386, 8.223, 7.504], [2.366, 3.557, 12.261], [6.209, 0.022, 7.424], [9.72, 0.766, 9.814], [0.701, 8.116, 7.246], [10.209, 9.089, 5.227], [0.678, 4.134, 10.357], [3.707, 3.689, 11.371], [6.171, 10.5, 5.793], [0.667, 1.459, 7.683], [8.394, 6.538, 10.161], [4.823, 4.608, 12.087], [4.251, 7.797, 9.91], [5.818, 1.536, 5.332], [7.659, 10.104, 5.218], [1.819, 3.884, 7.934], [4.148, 8.184, 5.882], [5.887, 1.155, 8.533], [1.2, 8.951, 5.942], [4.926, 4.071, 5.779], [9.696, 1.158, 8.274], [5.078, 9.391, 5.292], [9.271, 7.704, 12.267], [6.423, 4.862, 11.809], [1.77, 10.483, 5.953], [5.759, 2.565, 7.742], [3.459, 6.694, 18.841], [3.731, 2.544, 23.206], [-0.269, 9.548, 21.618], [6.149, 4.28, 20.126], [2.37, 4.681, 14.865], [5.585, 9.562, 19.445], [6.397, 7.794, 22.103], [9.893, 9.668, 15.586], [3.734, 6.043, 23.205], [2.588, 0.795, 23.628], [8.328, 7.534, 16.461], [5.03, 7.793, 23.576], [4.493, 6.001, 16.397], [-0.267, 6.046, 21.618], [4.982, 9.547, 21.62], [7.128, 9.303, 13.729], [-0.222, 4.294, 23.573], [7.507, 2.544, 21.814], [7.51, 6.045, 21.813], [3.722, 4.221, 16.355], [6.185, 7.699, 20.009], [8.616, 0.976, 17.329], [1.389, 4.328, 19.96], [5.162, 5.844, 19.38], [5.64, 3.763, 15.808], [0.889, 0.931, 19.849], [7.838, 4.295, 23.626], [1.49, 6.128, 18.947], [4.979, 2.546, 21.619], [2.589, 7.796, 23.627], [0.078, 2.632, 17.9], [1.6, 7.981, 17.444], [-0.272, 2.544, 21.615], [8.983, 2.544, 23.202], [2.587, 4.295, 23.63], [3.566, 1.595, 19.168], [5.029, 4.294, 23.575], [8.986, 9.544, 23.206], [3.948, 9.515, 18.344], [8.982, 6.044, 23.203], [-0.219, 0.796, 23.575], [-0.085, 0.933, 16.469], [1.146, 4.295, 22.102], [2.259, 9.546, 21.816], [3.67, 0.704, 17.131], [4.982, 6.044, 21.618], [3.085, 7.551, 14.365], [9.842, 9.108, 18.331], [1.914, 4.7, 17.503], [7.84, 0.797, 23.63], [3.733, 9.545, 23.204], [6.396, 0.795, 22.104], [4.285, 4.064, 18.454], [1.088, 9.539, 19.042], [-0.181, 7.884, 16.488], [6.662, 6.033, 18.06], [2.256, 2.546, 21.817], [2.26, 6.044, 21.816], [5.429, 2.564, 19.338], [5.029, 0.796, 23.577], [1.146, 0.794, 22.101], [1.752, 6.24, 13.816], [7.392, 2.95, 18.503], [7.508, 9.545, 21.822], [1.148, 7.795, 22.102], [6.439, 0.814, 19.993], [7.839, 7.792, 23.629], [-0.22, 7.796, 23.574], [6.395, 4.295, 22.102], [0.326, 6.521, 15.093], [7.123, 2.572, 16.526], [1.943, 2.786, 18.779], [8.762, 2.773, 13.781], [6.749, 6.472, 12.154], [6.647, 5.989, 15.923], [1.586, 0.176, 17.363], [0.091, 2.074, 11.946], [5.758, 8.092, 15.512], [6.922, 9.214, 18.091], [10.159, 6.247, 17.937], [3.688, 7.926, 16.689], [7.559, 1.375, 14.967], [9.012, 1.874, 19.419], [8.39, 4.044, 15.688], [7.552, 9.665, 15.977], [0.199, 4.341, 16.136], [8.189, 7.451, 18.737], [5.824, 0.348, 12.263], [4.739, 9.008, 13.878], [1.19, 7.814, 20.032], [5.529, 1.456, 17.38], [2.728, 2.428, 16.774]]}, "notes_on_the_results": {"known_limit": "Where our DFT code holds a lanthanide's 4f shell in the core, it uses pslibrary's PAW files with an added f projector. That projector was set by agreement with VASP, so a repeat in VASP isn't wholly independent. "}, "run_times": ["melt and quench of 2 cells with the learned potential PET-MAD, 64 runs (164 atoms): 2,140 to 5,360 s each on 4 vCPUs (AMD EPYC, Intel Xeon).", "r²SCAN relaxation in our DFT code, 128 runs (164 atoms): 125 to 1,209 s each on 16 vCPUs (AMD EPYC, Intel Xeon).", "HSE06 single point in our DFT code, 4 runs (164 atoms): 485 to 1,834 s each on 16 vCPUs (AMD EPYC, Intel Xeon)."]}